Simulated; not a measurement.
{"formula": "VNi6Al3", "space_group": "P2_1/m", "property": "relaxed structure and formation energy", "method": {"name": "r²SCAN", "program": "dft", "known_error": "On magnetic metals in our tests, it missed measured formation enthalpies by 0.08 eV per atom and volumes by 2% on average. Its competing phases and elements may have used any of our builds. Put on one zero, their energies agreed within 0.13 meV per atom in nine of ten, but about one magnetic run in fifty ended in another state."}, "notes": ["A learned potential took the relaxation's first steps, and DFT finished it. No distortion of lower symmetry was looked for, except any that an order of spins or orbitals brings, so the crystal may be unstable against one.", "The hull is built from a list of measured and predicted phases of these elements, in the same method. Most of those were relaxed by a learned potential and then loosely by DFT, which in a few left the potential's cell as it was.", "In our tests the cohesive energies of 22 transition metals missed by 0.4 eV per atom on average, and a compound carries its elements' errors in proportion.", "The states at the Fermi level are averaged over about 0.1 eV.", "A label such as Ni1 counts that element's sites, in the structure's order.", "The formation energy is relative to bcc V, ferromagnetic fcc Ni and fcc Al.", "Our list of phases has no other structure of this formula, so none was compared.", "r²SCAN can give a metal moments that are too large, or that the real one lacks, and can choose the wrong order."], "caution": "Some of these results are doubtful; see the notes after them.", "structure": {"cell": {"a": 7.538, "b": 3.746, "c": 8.166, "beta": 96.06}, "sites": [["V", "2e", 0.0545, 0.25, 0.3938], ["Ni", "2e", 0.1543, 0.25, 0.7085], ["Ni", "2e", 0.3608, 0.25, 0.3089], ["Ni", "2e", 0.5456, 0.25, 0.8976], ["Ni", "2e", 0.7452, 0.25, 0.4905], ["Ni", "2e", 0.8491, 0.25, 0.7885], ["Ni", "2e", 0.9442, 0.25, 0.096], ["Al", "2e", 0.2443, 0.25, 0.0209], ["Al", "2e", 0.4497, 0.25, 0.603], ["Al", "2e", 0.6527, 0.25, 0.1925]], "relaxed_in": "r²SCAN", "before_relaxation": {"source": "a calculated one from the Alexandria database", "space_group": "P2_1/m", "cell": {"a": 7.621, "b": 3.778, "c": 8.249, "beta": 96.05}, "sites": [["V", "2e", 0.0552, 0.25, 0.3933], ["Ni", "2e", 0.1538, 0.25, 0.7068], ["Ni", "2e", 0.3604, 0.25, 0.3089], ["Ni", "2e", 0.5459, 0.25, 0.8977], ["Ni", "2e", 0.7463, 0.25, 0.4896], ["Ni", "2e", 0.8495, 0.25, 0.7873], ["Ni", "2e", 0.9437, 0.25, 0.0964], ["Al", "2e", 0.2439, 0.25, 0.0207], ["Al", "2e", 0.4503, 0.25, 0.603], ["Al", "2e", 0.6524, 0.25, 0.1923]]}}, "values": {"formation_energy_eV_per_atom": -0.447, "energy_above_hull_meV_per_atom": 52, "cohesive_energy_eV_per_atom": 4.78, "band_gap_eV": 0.0, "states_at_fermi_level_per_eV_per_atom": 0.57, "unenhanced_sommerfeld_coefficient_mJ_per_K2_per_mol_of_atoms": 1.34, "density_g_per_cm3": 7.01, "volume_Å3_per_atom": 11.46, "magnetic_order": "antiferromagnetic", "kind_of_order_is_decided_in_this_method": false, "net_moment_μB_per_formula_unit": 0.0, "dimensions_of_bonding": 3, "is_polar": false, "nearest_neighbours_Å": {"Ni–Al": 2.41, "Ni–Ni": 2.46, "V–Ni": 2.48}, "neighbours": {"V": "10 Ni at 2.48 to 2.60 Å and 2 V at 2.74 Å [cuboctahedron]", "Ni1 and Ni4": "4 Al at 2.45 to 2.57 Å, 5 Ni at 2.46 to 2.67 Å and 3 V at 2.53 to 2.60 Å [cuboctahedron]", "Ni2": "5 Al (4 at 2.42 and 1 at 2.49 Å), 1 V at 2.48 Å and 6 Ni (2 at 2.53 and 4 at 2.67 Å) [cuboctahedron]", "Ni3": "7 Al at 2.44 to 2.58 Å and 5 Ni (1 at 2.54, 2 at 2.65 and 2 at 2.67 Å) [cuboctahedron]", "Ni5": "8 Ni at 2.46 to 2.55 Å, 2 V at 2.55 Å and 2 Al at 2.58 Å [cuboctahedron]", "Ni6": "4 Al (2 at 2.41 and 2 at 2.48 Å), 1 V at 2.49 Å and 7 Ni at 2.54 to 2.64 Å [cuboctahedron]", "Al1": "10 Ni at 2.41 to 2.58 Å and 2 Al at 2.73 Å [cuboctahedron]", "Al2 and Al3": "8 Ni at 2.41 to 2.50 Å and 4 Al at 2.68 to 2.73 Å [cuboctahedron]"}, "shortest_distances_of_other_pairs_Å": {"V–Al": 3.27}, "lowest_mixture_of_other_formulas": [{"formula": "NiAl", "space_group": "Pm-3m", "share_of_atoms": 0.533, "formation_energy_eV_per_atom": -0.676, "structure_is_from": "the Materials Project"}, {"formula": "VNi6Al", "space_group": "P4/mmm", "share_of_atoms": 0.267, "formation_energy_eV_per_atom": -0.349, "structure_is_by_analogy": true}, {"formula": "VNi2", "space_group": "Immm", "share_of_atoms": 0.2, "formation_energy_eV_per_atom": -0.226, "structure_is_from": "the Materials Project"}], "energy_above_that_mixture_meV_per_atom": 52}, "notes_on_the_results": {"notes": ["The magnetic order is undecided, since the lowest states are too close to rank with confidence."]}, "run_times": {"relaxation_and_ground_state": ["The learned potential PET-OMat, first guess at the structure, which DFT may not use (20 atoms): 11 s on 4 vCPUs (AMD EPYC).", "r²SCAN single point (20 atoms, 48 k-points, spin-polarised): 60 s on 4 vCPUs (Intel Xeon).", "r²SCAN single point, 17 runs: from 16 s (20 atoms, 210 k-points, light settings) to 14 min (80 atoms, 60 k-points, spin-polarised, light settings) on 16 vCPUs (Intel Xeon), summing to 31 min.", "r²SCAN relaxation, 2 runs (spin-polarised): 31 s (20 atoms, 180 k-points, 6 steps) and 2.1 min (40 atoms, 90 k-points, 4 steps) on 16 vCPUs.", "r²SCAN single point (40 atoms, 112 k-points, spin-polarised, light settings): 5.9 min on 16 vCPUs (Intel Xeon).", "r²SCAN single point with band energies (40 atoms, 200 k-points, bands at 168 k-points, spin-polarised): 5.5 min on 16 vCPUs (Intel Xeon).", "Together these used 12 vCPU-hours."]}}